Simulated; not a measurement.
{"formula": "Na3RhCl6", "space_group": "P-31c", "property": "phonon spectrum", "method": {"name": "harmonic phonons by finite displacements in r²SCAN", "program": "The DFT code for the forces and phonopy 4.13 for the interpolation, with our own scripts for the force constants and sums", "known_error": "In our tests of r²SCAN on insulators without moments, the highest optical frequency at Γ, without any longitudinal shift, was typically 1.3% from the measured one (91 crystals) and the entropy at 298 K 1.2% (62), with nine in ten within about 6 and 4%, but one soft polar mode was 30% too low."}, "notes": ["The force constants are from frozen waves at 4 distinct wavevectors, on a superlattice that is at least 13 Å across.", "The LO–TO splitting is from Born charges and ε∞ found by perturbation theory with r²SCAN.", "The optical frequencies at Γ are without the shift of the longitudinal modes.", "The sums over the modes are given whether or not the crystal survives to each temperature, and leave out anharmonicity and thermal expansion.", "An instability between the calculated wavevectors could be missed, as could a weak one to a uniform strain.", "The Debye temperature is that of a Debye spectrum with the same mean frequency, and can lie far from the usual one, which rests on the sound waves.", "The dispersion's lines are in the reciprocal axes of the conventional cell, and run from Γ up to the wave that doubles the primitive cell. A point with * is interpolated, which is least sure for the lowest branches, and can make a real mode imaginary. At ζ = 0 the longitudinal modes have their shift for that direction.", "The remaining notes are on the crystal's structure and ground state.", "In our tests on compounds of Rh, Ir, Pd, Pt or Au with oxygen or a halogen, the gap in r²SCAN was typically 30 to 50% narrower than HSE06's, which may itself be too wide."], "values": {"has_imaginary_modes": false, "highest_frequency_cm-1": 325, "optical_frequencies_at_gamma_cm-1": [37, 49, 49, 64, 66, 66, 90, 98, 98, 113, 124, 124, 129, 138, 138, 138, 138, 139, 139, 143, 146, 151, 154, 154, 161, 161, 162, 164, 167, 171, 171, 174, 174, 180, 180, 191, 191, 198, 205, 207, 216, 216, 221, 224, 224, 280, 280, 280, 280, 302, 302, 302, 302, 304, 304, 306, 323], "highest_longitudinal_frequency_at_gamma_cm-1": 325, "frequencies_at_zone_boundary_cm-1": {"A": [28, 28, 28, 28, 40, 40, 71, 71, 84, 84, 84, 84, 118, 118, 126, 126, 126, 126, 148, 148, 148, 148, 148, 148, 152, 152, 152, 152, 162, 162, 172, 172, 173, 173, 173, 173, 186, 186, 186, 186, 206, 206, 217, 217, 220, 220, 220, 220, 280, 280, 280, 280, 302, 302, 303, 303, 303, 303, 323, 323], "M": [31, 34, 43, 44, 51, 55, 69, 77, 77, 88, 90, 90, 104, 112, 114, 118, 119, 124, 128, 133, 141, 143, 144, 144, 154, 155, 158, 158, 164, 165, 171, 173, 177, 178, 179, 180, 191, 192, 193, 194, 204, 204, 210, 212, 212, 216, 219, 221, 279, 280, 280, 280, 304, 304, 304, 305, 308, 308, 312, 318], "L": [35, 35, 43, 43, 59, 59, 65, 65, 75, 75, 104, 104, 106, 106, 111, 111, 122, 122, 133, 133, 139, 139, 146, 146, 153, 153, 161, 161, 168, 168, 172, 172, 175, 175, 176, 176, 191, 191, 196, 196, 204, 204, 211, 211, 216, 216, 219, 219, 279, 279, 280, 280, 304, 304, 304, 304, 306, 306, 315, 315]}, "dispersion_cm-1": {"(ζ, 0, 0)": {"ζ = 0": [0, 0, 0, 37, 49, 49, 64, 66, 67, 91, 98, 98, 113, 124, 124, 129, 137, 138, 138, 138, 139, 143, 144, 146, 151, 154, 155, 161, 161, 162, 164, 167, 171, 174, 174, 180, 180, 190, 191, 191, 198, 205, 207, 216, 220, 221, 224, 224, 280, 280, 280, 280, 302, 302, 302, 302, 304, 306, 323, 325], "ζ = 1/4*": [21, 27, 34, 46, 47, 56, 59, 65, 72, 90, 95, 95, 109, 118, 120, 122, 124, 132, 134, 137, 139, 141, 143, 151, 152, 153, 157, 158, 162, 166, 169, 171, 171, 174, 176, 186, 188, 188, 190, 191, 204, 205, 206, 213, 216, 218, 221, 223, 279, 279, 280, 280, 303, 303, 304, 304, 306, 307, 316, 322], "ζ = 1/2": [31, 34, 43, 44, 51, 55, 69, 77, 77, 88, 90, 90, 104, 112, 114, 118, 119, 124, 128, 133, 141, 143, 144, 144, 154, 155, 158, 158, 164, 165, 171, 173, 177, 178, 179, 180, 191, 192, 193, 194, 204, 204, 210, 212, 212, 216, 219, 221, 279, 280, 280, 280, 304, 304, 304, 305, 308, 308, 312, 318]}, "(ζ, ζ, 0)": {"ζ = 0": [0, 0, 0, 37, 49, 49, 64, 66, 67, 91, 98, 98, 113, 124, 124, 129, 137, 138, 138, 138, 139, 143, 144, 146, 151, 154, 155, 161, 161, 162, 164, 167, 171, 174, 174, 180, 180, 190, 191, 191, 198, 205, 207, 216, 220, 221, 224, 224, 280, 280, 280, 280, 302, 302, 302, 302, 304, 306, 323, 325], "ζ = 1/3*": [37, 37, 49, 50, 53, 53, 63, 79, 82, 82, 87, 87, 105, 105, 107, 119, 121, 121, 136, 136, 139, 142, 142, 150, 150, 152, 152, 161, 164, 173, 173, 174, 179, 179, 182, 182, 188, 188, 190, 195, 202, 202, 213, 213, 215, 216, 218, 218, 279, 279, 279, 280, 303, 303, 306, 306, 307, 312, 312, 314], "ζ = 1/2": [31, 34, 43, 44, 51, 55, 69, 77, 77, 88, 90, 90, 104, 112, 114, 118, 119, 124, 128, 133, 141, 143, 144, 144, 154, 155, 158, 158, 164, 165, 171, 173, 177, 178, 179, 180, 191, 192, 193, 194, 204, 204, 210, 212, 212, 216, 219, 221, 279, 280, 280, 280, 304, 304, 304, 305, 308, 308, 312, 318]}, "(0, 0, ζ)": {"ζ = 0": [0, 0, 0, 37, 49, 49, 66, 66, 71, 91, 98, 98, 113, 124, 124, 129, 137, 137, 138, 138, 139, 139, 143, 146, 151, 154, 154, 161, 161, 162, 167, 171, 171, 174, 174, 180, 180, 191, 191, 191, 198, 207, 213, 216, 216, 221, 224, 224, 280, 280, 280, 280, 302, 302, 302, 302, 304, 304, 322, 323], "ζ = 1/4*": [14, 14, 24, 40, 41, 41, 70, 73, 73, 83, 94, 94, 114, 123, 123, 124, 131, 131, 143, 143, 145, 145, 147, 148, 153, 153, 153, 158, 158, 164, 166, 171, 171, 174, 174, 182, 182, 183, 189, 189, 202, 207, 214, 217, 217, 220, 223, 223, 280, 280, 280, 280, 302, 302, 302, 302, 303, 303, 322, 323], "ζ = 1/2": [28, 28, 28, 28, 40, 40, 71, 71, 84, 84, 84, 84, 118, 118, 126, 126, 126, 126, 148, 148, 148, 148, 148, 148, 152, 152, 152, 152, 162, 162, 172, 172, 173, 173, 173, 173, 186, 186, 186, 186, 206, 206, 217, 217, 220, 220, 220, 220, 280, 280, 280, 280, 302, 302, 303, 303, 303, 303, 323, 323]}}, "density_of_states": {"bin_width_cm-1": 20, "percent_of_modes": [0, 4, 5, 5, 4, 7, 8, 12, 12, 8, 11, 2, 0, 5, 2, 13, 1]}, "mean_frequency_cm-1": 172, "mean_frequency_by_element_cm-1": {"Na": 152, "Rh": 198, "Cl": 178}, "debye_temperature_of_the_mean_frequency_K": 330, "widest_gap_cm-1": 54, "branch_groups": [{"branches": 48, "range_cm-1": [0, 224], "kinetic_energy_percent": {"Cl": 56, "Na": 37}}, {"branches": 4, "range_cm-1": [278, 282], "kinetic_energy_percent": {"Cl": 98}}, {"branches": 8, "range_cm-1": [302, 325], "kinetic_energy_percent": {"Cl": 63, "Rh": 36}}], "zero_point_energy_meV_per_atom": 32.0, "vibrational_free_energy_meV_per_atom": {"50 K": 31, "100 K": 27, "200 K": 8, "298 K": -23, "600 K": -158, "1000 K": -397}, "vibrational_entropy_J_per_K_mol_atoms": {"50 K": 4.2, "100 K": 11.9, "200 K": 25.0, "298 K": 34.0, "600 K": 50.8, "1000 K": 63.4}, "isochoric_heat_capacity_J_per_K_mol_atoms": {"50 K": 7.1, "100 K": 15.4, "200 K": 21.6, "298 K": 23.3, "600 K": 24.5, "1000 K": 24.8}, "isochoric_specific_heat_at_298_K_J_per_g_K": 0.606, "mean_on_site_force_constant_N_per_m": {"Na": 34, "Rh": 317, "Cl": 81}, "rms_displacement_along_one_axis_at_298_K_Å": {"Na": 0.164, "Rh": 0.122, "Cl": 0.159}, "rms_displacement_along_one_axis_at_0_K_Å": {"Na": 0.075, "Rh": 0.041, "Cl": 0.063}, "rms_displacement_by_axis_at_298_K_Å": {"Na": {"c": 0.173, "perpendicular to c": 0.16}, "Rh": {"c": 0.129, "perpendicular to c": 0.118}, "Cl": {"c": 0.16, "perpendicular to c": 0.158}}}, "structure": {"cell": {"a": 6.807, "c": 11.957}, "sites": [["Na", "2a", 0, 0, 0.25], ["Na", "4f", "1/3", "2/3", 0.5414], ["Rh", "2c", "1/3", "2/3", 0.25], ["Cl", "12i", 0.0573, 0.3801, 0.1343]], "relaxed_in": "r²SCAN", "starting_structure": "a calculated one from the Open Quantum Materials Database"}, "ground_state": {"method": "r²SCAN", "program": "dft", "energy_above_hull_meV_per_atom": 11, "magnetic_order": "none"}, "notes_on_the_results": {"notes": ["The zone's boundary is listed only where a wave doubles the cell. The softest mode there has 58% of its kinetic energy on Cl, 26% on Rh and 16% on Na, and moves the atoms mostly perpendicular to c."]}, "run_times": {"this_property": ["r²SCAN single point (20 atoms, 96 k-points): 26 s on 4 vCPUs (AMD EPYC).", "r²SCAN single point, 48 runs: from 11 s (20 atoms, 96 k-points) to 56 s (40 atoms, 48 k-points) on 16 vCPUs (AMD EPYC), summing to 30 min.", "r²SCAN DFPT permittivity and Born charges with their ground state (20 atoms, 48 k-points, further k-points of its own for the field's response): 15 s on 16 vCPUs (AMD EPYC).", "phonopy, phonon spectrum and thermal properties from given force constants (20 atoms): 4 s on 4 vCPUs (AMD EPYC).", "phonopy, phonon density of states from given force constants (20 atoms): 3 s on 4 vCPUs (AMD EPYC).", "phonopy, phonon dispersion from given force constants (20 atoms): 2 s on 4 vCPUs (AMD EPYC).", "Together these used 8.0 vCPU-hours."]}}